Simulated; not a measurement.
{"formula": "CaNi2RhB", "space_group": "P4/mmm", "property": "electric field gradients and quadrupole couplings", "method": {"name": "r²SCAN", "program": "our DFT code", "known_error": "In our tests on 74 crystals, 83 quadrupole couplings of various elements lay typically 10% from the measured ones, and within 25% four times in five, though small ones can be far off."}, "notes": ["The gradients are for atoms at rest. Vzz is the tensor's principal value of largest size. A coupling is the size of eQVzz/h, for the isotope's tabulated quadrupole moment Q (Stone, IAEA, INDC(NDS)-0833, 2021).", "The gradient at Ni is less sure than the known error says. In our repeats of gradients over 0.3 × 10²¹ V/m² that passed our other checks, our DFT code's and VASP's sizes differed by over a quarter at 17 of 48 sites of Ni and 12 of 44 of Ir, against 4% of all others."], "caution": "Some of these results are doubtful; see the notes after them.", "structure": {"cell": {"a": 3.979, "c": 4.135}, "sites": [["Ca", "1a", 0, 0, 0], ["Ni", "2e", 0, 0.5, 0.5], ["Rh", "1c", 0.5, 0.5, 0], ["B", "1d", 0.5, 0.5, 0.5]], "relaxed_in": "r²SCAN", "starting_structure": "a calculated one from the Alexandria database"}, "values": {"sites": {"Ca": {"Vzz_1e21_V_per_m2": 1.3, "asymmetry": 0.0, "isotope": "43Ca", "quadrupole_coupling_size_MHz": 1.28, "highest_NQR_line_MHz": 0.275}, "Ni": {"Vzz_1e21_V_per_m2": 2.07, "asymmetry": 0.56, "isotope": "61Ni", "quadrupole_coupling_size_MHz": 8.11, "highest_NQR_line_MHz": 4.26}, "Rh": {"Vzz_1e21_V_per_m2": -5.56, "asymmetry": 0.0}, "B": {"Vzz_1e21_V_per_m2": -0.14, "asymmetry": 0.0, "Vzz_axis": "along c (towards a neighbouring Rh)", "isotope": "11B", "quadrupole_coupling_size_MHz": 0.133, "highest_NQR_line_MHz": 0.066}}}, "ground_state": {"method": "r²SCAN", "program": "our DFT code", "energy_above_hull_meV_per_atom": 73, "magnetic_order": "none"}, "notes_on_the_results": {"notes": ["By Löwdin's projections, B's p orbital along the axis of Vzz holds 0.93 electrons, and the two across it 0.94 each on average. These counts move charge from anions to cations, so they compare only between sites with like neighbours, and to about 0.03 electron. In our tests an imbalance of under 0.2 electron followed the gradient poorly.", "At Ca, Ni and Rh, a coarser mesh of k-points may change the gradient by up to a quarter, or by 0.04 × 10²¹ V/m² where it is small."]}, "run_times": {"this_property": ["Our DFT code, r²SCAN single point with electric field gradients, 2 runs (5 atoms): 17 s (2,816 k-points) and 29 s (5,850 k-points) on 4 vCPUs (AMD EPYC).", "Our DFT code, r²SCAN single point (5 atoms, 1,296 k-points): 12 s on 4 vCPUs (AMD EPYC).", "Together these used 3.9 vCPU-minutes."]}}